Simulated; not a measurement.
{"formula": "Zr5Si3", "space_group": "I4/mcm", "property": "relaxed structure and formation energy", "method": {"name": "r²SCAN", "program": "dft", "known_error": "On alloys and other crystals with few anions or none in our tests, it missed measured formation enthalpies by 0.05 eV per atom and volumes by 1.5% on average. Its competing phases and elements may have used any of our builds. Put on one zero, their energies agreed within 0.13 meV per atom in nine of ten, but about one magnetic run in fifty ended in another state."}, "notes": ["A learned potential took the relaxation's first steps, and DFT finished it. No distortion of lower symmetry was looked for, except any that an order of spins or orbitals brings, so the crystal may be unstable against one.", "The hull is built from a list of measured and predicted phases of these elements, in the same method. Most of those were relaxed by a learned potential and then loosely by DFT, which in a few left the potential's cell as it was.", "In our tests the cohesive energies of 22 transition metals missed by 0.4 eV per atom on average, and a compound carries its elements' errors in proportion.", "The states at the Fermi level are averaged over about 0.1 eV.", "A label such as Zr1 counts that element's sites, in the structure's order.", "The formation energy is relative to ω-Zr (lower in r²SCAN than its usual form) and diamond Si."], "structure": {"cell": {"a": 10.666, "c": 5.342}, "sites": [["Zr", "4b", 0, 0.5, 0.25], ["Zr", "16k", 0.0809, 0.2139, 0], ["Si", "4a", 0, 0, 0.25], ["Si", "8h", 0.1601, 0.6601, 0]], "relaxed_in": "r²SCAN", "before_relaxation": {"source": "a calculated one from the Alexandria database", "space_group": "I4/mcm", "cell": {"a": 10.69, "c": 5.337}, "sites": [["Zr", "4b", 0, 0.5, 0.25], ["Zr", "16k", 0.0807, 0.2142, 0], ["Si", "4a", 0, 0, 0.25], ["Si", "8h", 0.1605, 0.6605, 0]]}}, "values": {"formation_energy_eV_per_atom": -0.822, "energy_above_hull_meV_per_atom": 68, "cohesive_energy_eV_per_atom": 6.13, "band_gap_eV": 0.0, "states_at_fermi_level_per_eV_per_atom": 0.49, "unenhanced_sommerfeld_coefficient_mJ_per_K2_per_mol_of_atoms": 1.16, "density_g_per_cm3": 5.91, "volume_Å3_per_atom": 18.99, "magnetic_order": "none", "dimensions_of_bonding": 3, "is_polar": false, "nearest_neighbours_Å": {"Si–Si": 2.67, "Zr–Zr": 2.67, "Zr–Si": 2.76}, "neighbours": {"Zr1": "10 Zr (2 at 2.67 and 8 at 3.44 Å) and 4 Si at 2.76 Å", "Zr2": "6 Si at 2.78 to 3.11 Å and 9 Zr at 3.09 to 3.45 Å", "Si1": "2 Si at 2.67 Å and 8 Zr at 2.78 Å", "Si2": "10 Zr at 2.76 to 3.11 Å"}, "lowest_mixture_of_other_formulas": [{"formula": "Zr3Si2", "space_group": "P4/mbm", "share_of_atoms": 0.625, "formation_energy_eV_per_atom": -0.928, "structure_is_from": "the Materials Project"}, {"formula": "Zr2Si", "space_group": "I4/mcm", "share_of_atoms": 0.375, "formation_energy_eV_per_atom": -0.827, "structure_is_from": "the Materials Project"}], "energy_above_that_mixture_meV_per_atom": 68}, "measured": ["Measured on Zr5Si3 (P63/mcm): Sommerfeld coefficient 2.92 mJ/(K²·mol of atoms) (low-temperature specific heat).", "Measured on Zr5Si3 (P63/mcm): band gap 0 eV (a metal, no gap).", "Measured on Zr5Si3 (Mn5Si3 type, P63/mcm): density 6 g/cm³.", "Measured on Zr5Si3 (P63/mcm): density 5.82 g/cm³.", "Measured on Zr5Si3 (hexagonal, P63/mcm): density 5.88 g/cm³ (theoretical density).", "Measured on Zr5Si3 (P63/mcm): formation enthalpy -613 kJ/mol.", "Measured on Zr5Si3 (P63/mcm): formation enthalpy -576 kJ/mol (298 K).", "Measured on Zr5Si3 (P63/mcm): volume 18.71 Å³/atom (diffraction)."], "notes_on_the_results": {"notes": ["Another structure of this formula, a measured one (COD 1540890) in space group P6_3/mcm, lies 46 meV per atom below the crystal. That structure has a formation energy of −0.868 eV per atom and 19.3 Å³ per atom, and is listed with 16 atoms in its primitive cell. On its own mesh of k-points, that structure's gap is zero in r²SCAN.", "No lower state came from starting with parallel spins."]}, "run_times": {"relaxation_and_ground_state": ["The learned potential PET-MAD, first guess at the structure, which DFT may not use (16 atoms): 11 s on 4 vCPUs (AMD EPYC).", "r²SCAN single point, 3 runs (16 atoms): from 14 s (160 k-points, light settings) to 25 s (320 k-points) on 4 vCPUs (AMD EPYC), summing to 57 s.", "r²SCAN single point, 2 runs (16 atoms, 160 k-points, spin-polarised, light settings): 8 to 11 s each on 16 vCPUs (AMD EPYC).", "r²SCAN relaxation (16 atoms, 160 k-points, 4 steps): 12 s on 16 vCPUs (AMD EPYC).", "r²SCAN single point with band energies (16 atoms, 160 k-points, bands at 84 k-points): 14 s on 16 vCPUs (AMD EPYC).", "Together these used 17 vCPU-minutes."]}}